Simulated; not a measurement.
{"formula": "Ba2NdNbO6", "space_group": "C2/m", "property": "electric field gradients and quadrupole couplings", "method": {"name": "r²SCAN", "program": "our DFT code", "known_error": "In our tests on 74 crystals, 83 quadrupole couplings of various elements lay typically 10% from the measured ones, and within 25% four times in five, though small ones can be far off."}, "notes": ["The gradients are for atoms at rest. Vzz is the tensor's principal value of largest size. A coupling is the size of eQVzz/h, for the isotope's tabulated quadrupole moment Q (Stone, IAEA, INDC(NDS)-0833, 2021). A site's number counts its element's sites in the structure's order.", "Any hyperfine field from the 4f moments of Nd is left out.", "The remaining notes are on the crystal's structure and ground state.", "Nd is calculated as trivalent, with its 4f electrons held in the core, so their moment and levels are left out. Its PAW file is pslibrary's, regenerated with an added f projector that was set by agreement with VASP.", "The gap in r²SCAN is usually too narrow, but the 4f levels that are left out, above all Pr's and Tb's, can really lie inside a wide gap, and make the real one narrower still."], "caution": "Some of these results are doubtful; see the notes after them.", "structure": {"cell": {"a": 10.483, "b": 6.064, "c": 6.119, "beta": 125.28}, "sites": [["Ba", "4i", 0.2486, 0, 0.7434], ["Nd", "2a", 0, 0, 0], ["Nb", "2d", 0, 0.5, 0.5], ["O", "4i", 0.271, 0, 0.2061], ["O", "8j", 0.0351, 0.2678, 0.3072]], "relaxed_in": "r²SCAN", "starting_structure": "a measured one from the Crystallography Open Database"}, "values": {"sites": {"Ba": {"Vzz_1e21_V_per_m2": -5.45, "asymmetry": 0.66, "isotope": "137Ba", "quadrupole_coupling_size_MHz": 31.1, "highest_NQR_line_MHz": 16.6}, "Nd": {"Vzz_1e21_V_per_m2": null}, "Nb": {"Vzz_1e21_V_per_m2": 0.73, "asymmetry": 0.9, "Vzz_axis": "along b", "isotope": "93Nb", "quadrupole_coupling_size_MHz": 5.66, "highest_NQR_line_MHz": 0.878}, "O1": {"Vzz_1e21_V_per_m2": -1.15, "asymmetry": 0.98, "isotope": "17O", "quadrupole_coupling_size_MHz": 0.715, "highest_NQR_line_MHz": 0.19}, "O2": {"Vzz_1e21_V_per_m2": -1.25, "asymmetry": 0.3, "isotope": "17O", "quadrupole_coupling_size_MHz": 0.772, "highest_NQR_line_MHz": 0.228}}}, "ground_state": {"method": "r²SCAN", "program": "our DFT code", "energy_above_hull_meV_per_atom": 0, "magnetic_order_without_4f_moments": "none"}, "notes_on_the_results": {"notes": ["In 10²¹ V/m², Vzz comes out as −3.58 (asymmetry 0.72) at Nd. That isn't given as a value, since the 4f electrons are frozen as a round shell, which leaves out their own gradient.", "By Löwdin's projections, Nb's d orbitals hold 3.03 electrons, and dxy + dx²−y² − (dxz + dyz)/2 − dz² is 0.00, with z along the axis of Vzz. These counts move charge from anions to cations, so they compare only between sites with like neighbours, and to about 0.03 electron. A positive imbalance makes Vzz more positive, but uneven p orbitals, which aren't counted, often outweigh it.", "Where the asymmetry is near 1, Vzz's sign and axis say little."]}, "run_times": {"this_property": ["Our DFT code, r²SCAN single point with electric field gradients (10 atoms, 6×6×6 k-mesh): 18 s on 4 vCPUs (AMD EPYC).", "Our DFT code, r²SCAN single point (10 atoms, 6×6×6 k-mesh): 22 s on 4 vCPUs (AMD EPYC).", "Together these used 2.7 vCPU-minutes."]}}